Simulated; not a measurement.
{"formula": "MnCo2Ni9", "space_group": "P4/mmm", "property": "relaxed structure and formation energy", "method": {"name": "r²SCAN", "program": "dft", "known_error": "On magnetic metals in our tests, it missed measured formation enthalpies by 0.08 eV per atom and volumes by 2% on average. Its competing phases and elements may have used any of our builds. Put on one zero, their energies agreed within 0.13 meV per atom in nine of ten, but about one magnetic run in fifty ended in another state."}, "notes": ["A learned potential took the relaxation's first steps, and DFT finished it. No distortion of lower symmetry was looked for, except any that an order of spins or orbitals brings, so the crystal may be unstable against one.", "The hull is built from a list of measured and predicted phases of these elements, in the same method. Most of those were relaxed by a learned potential and then loosely by DFT, which in a few left the potential's cell as it was.", "In our tests the cohesive energies of 22 transition metals missed by 0.4 eV per atom on average, and a compound carries its elements' errors in proportion.", "The states at the Fermi level are averaged over about 0.1 eV.", "A label such as Ni1 counts that element's sites, in the structure's order.", "Our list of phases has no other structure of this formula, so none was compared.", "r²SCAN puts the magnetic metals Cr, Fe and Co too low in energy beside many of their compounds, so one that has been made can seem unstable, most of all where that element is among its competing phases. In our tests, the formation energies of CoSb, Co₂P, Zr₂Co, HfCo₂, FeGe, FeSi and Cr₃Si lay about 0.1 to 0.2 eV per atom above measured ones, but those of Pt's alloys with Cr or Fe (CrPt₃, FePt, FePt₃ and Fe₃Pt) lay about as far below.", "r²SCAN can give a metal moments that are too large, or that the real one lacks, and can choose the wrong order."], "structure": {"cell": {"a": 3.512, "c": 10.541}, "sites": [["Mn", "1a", 0, 0, 0], ["Co", "2g", 0, 0, 0.3356], ["Ni", "1c", 0.5, 0.5, 0], ["Ni", "2e", 0, 0.5, 0.5], ["Ni", "2h", 0.5, 0.5, 0.3353], ["Ni", "4i", 0, 0.5, 0.1718]], "relaxed_in": "r²SCAN", "before_relaxation": {"source": "a calculated one from the Alexandria database", "space_group": "P4/mmm", "cell": {"a": 3.537, "c": 10.653}, "sites": [["Mn", "1a", 0, 0, 0], ["Co", "2g", 0, 0, 0.3347], ["Ni", "1c", 0.5, 0.5, 0], ["Ni", "2e", 0, 0.5, 0.5], ["Ni", "2h", 0.5, 0.5, 0.3353], ["Ni", "4i", 0, 0.5, 0.1718]]}}, "values": {"formation_energy_eV_per_atom": -0.062, "energy_above_hull_meV_per_atom": 15, "cohesive_energy_eV_per_atom": 4.61, "band_gap_eV": 0.0, "states_at_fermi_level_per_eV_per_atom": 0.99, "unenhanced_sommerfeld_coefficient_mJ_per_K2_per_mol_of_atoms": 2.32, "density_g_per_cm3": 8.95, "volume_Å3_per_atom": 10.83, "magnetic_order": "ferromagnetic", "kind_of_order_is_decided_in_this_method": true, "net_moment_μB_per_formula_unit": 14.23, "dimensions_of_bonding": 3, "is_polar": false, "nearest_neighbours_Å": {"Co–Ni": 2.46, "Ni–Ni": 2.46, "Mn–Ni": 2.48}, "neighbours": {"Mn": "12 Ni (4 at 2.48 and 8 at 2.52 Å) [cuboctahedron]", "Co": "12 Ni (4 at 2.46, 4 at 2.47 and 4 at 2.48 Å) [cuboctahedron]", "Ni1": "4 Mn at 2.48 Å and 8 Ni at 2.52 Å [cuboctahedron]", "Ni2": "4 Co at 2.47 Å and 8 Ni (4 at 2.47 and 4 at 2.48 Å) [cuboctahedron]", "Ni3": "8 Ni (4 at 2.46 and 4 at 2.47 Å) and 4 Co at 2.48 Å [cuboctahedron]", "Ni4": "8 Ni (2 at 2.46, 4 at 2.48 and 2 at 2.52 Å), 2 Co at 2.46 Å and 2 Mn at 2.52 Å [cuboctahedron]"}, "shortest_distances_of_other_pairs_Å": {"Co–Co": 3.47, "Mn–Mn": 3.51, "Mn–Co": 3.54}, "lowest_mixture_of_other_formulas": [{"formula": "CoNi8", "space_group": "I4/mmm", "share_of_atoms": 0.429, "formation_energy_eV_per_atom": -0.007, "structure_is_from": "Alexandria"}, {"formula": "MnNi3", "space_group": "Pm-3m", "share_of_atoms": 0.333, "formation_energy_eV_per_atom": -0.203, "structure_is_from": "the Materials Project"}, {"formula": "CoNi", "space_group": "Pmma", "share_of_atoms": 0.238, "formation_energy_eV_per_atom": -0.024, "structure_is_from": "our own calculations"}], "energy_above_that_mixture_meV_per_atom": 15}, "notes_on_the_results": {"notes": ["The formation energy is relative to antiferromagnetic δ-Mn (lower in r²SCAN than its usual form), ferromagnetic fcc Co (lower in r²SCAN than its usual form) and ferromagnetic fcc Ni.", "The relaxed crystal is itself among the listed phases, one from Alexandria."]}, "run_times": {"relaxation_and_ground_state": ["The learned potential PET-OMat, first guess at the structure, which DFT may not use (12 atoms): 10 s on 4 vCPUs (AMD EPYC).", "r²SCAN single point, 4 runs (12 atoms, spin-polarised): from 18 s (100 k-points) to 22 s (256 k-points, light settings) on 4 vCPUs (Intel Xeon), summing to 81 s.", "r²SCAN single point, 13 runs (spin-polarised): from 12 s to 63 s (both of those: 24 atoms, 128 k-points, light settings) on 16 vCPUs, summing to 7.7 min.", "r²SCAN relaxation, 3 runs (spin-polarised): from 14 s (12 atoms, 288 k-points, 4 steps) to 99 s (24 atoms, 144 k-points, 11 steps) on 16 vCPUs (Intel Xeon), summing to 3.0 min.", "r²SCAN single point with band energies (12 atoms, 726 k-points, bands at 164 k-points, spin-polarised): 37 s on 16 vCPUs (Intel Xeon).", "Together these used 3.1 vCPU-hours."]}}